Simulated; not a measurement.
{"reaction": "AlCl2(acac) → AlCl(acac) + Cl", "what": "Loss of Cl from (acetylacetonato)dichloroaluminium as a radical, in the gas", "ligands": {"acac": "acetylacetonato"}, "about": "Each species is calculated as one uncharged molecule in vacuum, in its lowest form found, whatever its form in a real solid, liquid or vapour. Molecules are chosen to fill series, and some have never been made.", "series": ["Loss of Cl from MCl2(acac) as a radical, in the gas", "Loss of Cl from AlCl2Z as a radical, in the gas"], "method": {"program": "The DFT code, in Gaussian basis sets, with all electrons and scalar relativity (X2C).", "structures": "Shapes, conformers and spins were searched with the learned potential OrbMol-v2. The lowest few of each spin were then relaxed in PBE0-D3(BJ), which also gave the harmonic vibrations. That used x2c-TZVPPall on C and H, and the energies' basis on other atoms.", "energies": "Single points on those structures, each with a search for lower electronic states, in x2c-TZVPPall (quadruple zeta from K on) with added diffuse functions, and with no counterpoise correction. Open shells are unrestricted, and so is a singlet where that lowers it. Each species has the spin that is lowest in ωB97M-V, which is the main method. ωB97M(2) is a double hybrid.", "CCSD(T)": "On restricted Hartree–Fock orbitals, in x2c-TZVPPall, plus MP2's change on going to x2c-QZVPPall with added diffuse functions. Hf to Hg instead have cc-pwCVTZ-PP and cc-pwCVQZ-PP, with core potentials. The valence is correlated, with any shells just under it, and the rest is frozen. It isn't extrapolated to a complete basis.", "thermal_terms": "An ideal gas at 1 bar, of rigid rotors with PBE0-D3(BJ)'s unscaled harmonic vibrations. The entropy of modes under about 100 cm⁻¹ is damped by Grimme's formula. Only one conformer counts, so entropies and free energies of floppy molecules are rough. All the methods share these terms, and the spin–orbit shift.", "charges_and_bond_orders": "Intrinsic charges and spin populations come from the DFT code's own form of intrinsic atomic orbitals, and bond orders are Wiberg–Mayer indices in similar orbitals.", "spin_orbit_coupling": "Only degenerate radicals' first-order lowering is counted, from their PBE0 orbitals, or for a free atom from the DFT code's built-in PBE atom."}, "check_against_measurements": "This reaction counts as unchecked, as the check had too few cases like it. On 36 measured main-group bond enthalpies (nearly all to H, halogens or alkyls, and none of them to Ga or In), ωB97M-V is off by a mean of 10 kJ/mol (3.1%), and passes the marks that were set beforehand.", "check_of_the_search": "Of 139 random reactions that were searched again, with 2.5 times the effort and other random starts, 0 of 263 species and 2 of 32 saddles came out over 4 kJ/mol lower. The largest fall in a barrier was 41 kJ/mol (13%). The reaction enthalpies moved by a mean of 0.1 kJ/mol (0.04%). That leaves out 1 whose repeat hadn't ended.", "products_less_reactants": {"enthalpy_at_298_K_kJ_per_mol": {"ωB97M-V": 538.7, "PBE0-D3(BJ)": 513.9, "r²SCAN-D4": 518.3, "ωB97M(2)": 524.6, "CCSD(T)": 522.0}, "agreement": "The 5 values agree on its sign. They span 25 kJ/mol, or 5% of ωB97M-V's.", "its_parts_kJ_per_mol": {"ωB97M-V electronic energy": 545.9, "spin–orbit shift": -3.7, "PBE0-D3(BJ) zero-point energy": -5.9, "heating to 298 K": 2.4}, "PBE0-D3(BJ)_entropy_at_298_K_J_per_mol_K": 145, "ωB97M-V_Gibbs_energy_at_1_bar_kJ_per_mol": {"298 K": 496, "500 K": 466, "700 K": 436}, "D3(BJ)_dispersion's_part_of_PBE0's_value_kJ_per_mol": 7.1}, "the_broken_bond_in_PBE0-D3(BJ)": {"ligand": "Cl", "distances_Å": {"Al–Cl": 2.1}, "bond_order": 0.88, "relaxed_force_constant_N_per_m": 244, "ligand's_intrinsic_charge_e": -0.41, "ligand's_Bader_charge_e": -0.83, "electronic_energy_to_part_the_unrelaxed_fragments_kJ_per_mol": 524, "their_relaxation_afterwards_kJ_per_mol": {"the rest": -4, "the ligand": 0}}, "ceilings_on_the_rate": {"method": "A rough ceiling, as no path was searched: the equilibrium constant, times the rate at which the two products would rejoin if every collision of hard spheres 5 Å across did so, and at most kT/h. A barrier to rejoining, a change of spin or the need to line up makes the real rate lower, perhaps by powers of ten. It's the forward rate alone, in the high-pressure limit, so a small molecule at a reactor's pressure can be far slower, and a surface far faster. The rates aren't checked against measurements, and an error of 10 kJ/mol changes one 8-fold at 300 °C. The methods share their entropies, whose error can be tenfold too, and isn't in the spread.", "200 °C": {"log10_of_the_rate_per_s": {"ωB97M-V": -42.0, "PBE0-D3(BJ)": -39.3, "r²SCAN-D4": -39.8, "ωB97M(2)": -40.5, "CCSD(T)": -40.2}, "spread_across_methods_in_powers_of_ten": 2.7, "in_ωB97M-V": {"set_by": "the products' parting", "ΔH_kJ_per_mol": 539, "log10_of_the_prefactor_of_exp(−ΔH/RT)_per_s": 17.5}}, "300 °C": {"log10_of_the_rate_per_s": {"ωB97M-V": -31.7, "PBE0-D3(BJ)": -29.4, "r²SCAN-D4": -29.8, "ωB97M(2)": -30.4, "CCSD(T)": -30.1}, "spread_across_methods_in_powers_of_ten": 2.3, "in_ωB97M-V": {"set_by": "the products' parting", "ΔH_kJ_per_mol": 539, "log10_of_the_prefactor_of_exp(−ΔH/RT)_per_s": 17.5}}, "400 °C": {"log10_of_the_rate_per_s": {"ωB97M-V": -24.4, "PBE0-D3(BJ)": -22.4, "r²SCAN-D4": -22.8, "ωB97M(2)": -23.3, "CCSD(T)": -23.1}, "spread_across_methods_in_powers_of_ten": 1.9, "in_ωB97M-V": {"set_by": "the products' parting", "ΔH_kJ_per_mol": 539, "log10_of_the_prefactor_of_exp(−ΔH/RT)_per_s": 17.4}}}, "species": [{"species": "AlCl2(acac)", "name": "(acetylacetonato)dichloroaluminium", "formula": "C5H7AlCl2O2", "spin": "singlet", "starts_relaxed": {"by the learned potential": 24, "by DFT, until clearly higher": 1}, "in_PBE0-D3(BJ)": {"bonds_to_the_centre": [{"ligand": "Cl", "count": 2, "distances_Å": {"Al–Cl": 2.1}, "bond_order": 0.88, "relaxed_force_constant_N_per_m": 244, "ligand's_intrinsic_charge_e": -0.41}, {"ligand": "acac", "count": 1, "binds": "by 2 of its 2 possible donor atoms", "distances_Å": {"Al–O": [1.798, 1.798]}, "sum_of_those_bonds'_orders": 0.98, "ligand's_intrinsic_charge_e": -0.35}], "angles_degrees": {"Cl–Al–Cl": [117], "Cl–Al–O": [110], "O–Al–O": [97]}, "centre's_charge_e": {"intrinsic": 1.17, "Bader": 2.5}, "dipole_moment_D": 7.28, "highest_filled_level_eV": -7.92, "orbital_gap_eV": 5.43, "zero_point_energy_kJ_per_mol": 308.6, "entropy_at_298_K_J_per_mol_K": 447, "strongest_harmonic_infrared_bands_[cm⁻¹,km/mol]": [[578, 129], [584, 194], [1436, 241], [1593, 566], [1641, 562]], "atoms_Å": "Al 0.000 0.000 0.000; Cl 0.154 1.628 -1.318; Cl 1.124 -1.716 -0.449; C 0.013 1.054 3.946; C -0.516 0.557 2.648; O 0.325 0.534 1.686; C -1.845 0.153 2.524; C -2.389 -0.325 1.333; C -3.813 -0.750 1.259; O -1.728 -0.436 0.244; H 0.868 0.441 4.238; H -0.736 1.039 4.734; H 0.384 2.072 3.810; H -2.482 0.210 3.393; H -4.309 -0.193 0.463; H -3.851 -1.806 0.980; H -4.339 -0.602 2.199"}}, {"species": "AlCl(acac)", "name": "(acetylacetonato)chloroaluminium", "formula": "C5H7AlClO2", "spin": "doublet", "⟨S²⟩_in_ωB97M-V": 0.751, "starts_relaxed": {"by the learned potential": 24, "by DFT, until clearly higher": 1}, "in_PBE0-D3(BJ)": {"bonds_to_the_centre": [{"ligand": "Cl", "count": 1, "distances_Å": {"Al–Cl": 2.138}, "bond_order": 0.89, "relaxed_force_constant_N_per_m": 205, "ligand's_intrinsic_charge_e": -0.43}, {"ligand": "acac", "count": 1, "binds": "by 2 of its 2 possible donor atoms", "distances_Å": {"Al–O": [1.829, 1.829]}, "sum_of_those_bonds'_orders": 1.01, "ligand's_intrinsic_charge_e": -0.38}], "angles_degrees": {"Cl–Al–O": [107], "O–Al–O": [95]}, "centre's_charge_e": {"intrinsic": 0.8, "Bader": 1.74}, "centre's_intrinsic_spin_population": 0.87, "dipole_moment_D": 6.26, "highest_filled_level_eV": -5.07, "orbital_gap_eV": 2.82, "zero_point_energy_kJ_per_mol": 302.7, "entropy_at_298_K_J_per_mol_K": 426, "strongest_harmonic_infrared_bands_[cm⁻¹,km/mol]": [[536, 112], [1427, 220], [1477, 93], [1589, 523], [1638, 553]], "atoms_Å": "Al 0.000 0.000 0.000; Cl 0.457 -0.044 2.088; C 1.835 3.343 -1.554; C 1.599 1.901 -1.269; O 0.530 1.636 -0.621; C 2.506 0.933 -1.698; C 2.326 -0.432 -1.476; C 3.321 -1.420 -1.978; O 1.329 -0.925 -0.850; H 2.733 3.508 -2.144; H 0.968 3.751 -2.077; H 1.916 3.880 -0.606; H 3.381 1.254 -2.242; H 4.123 -0.952 -2.543; H 2.810 -2.157 -2.601; H 3.740 -1.960 -1.126"}}, {"species": "Cl", "name": "chlorine atom", "formula": "Cl", "smiles": "[Cl]", "spin": "doublet", "⟨S²⟩_in_ωB97M-V": 0.752}], "run_times": ["search over shapes, conformers and spins, with the learned potential OrbMol-v2, 2 runs (16 to 17 atoms): 82 to 86 s each on 4 vCPUs (AMD EPYC).", "PBE0-D3(BJ) relaxations and vibrations, in the DFT code, 2 runs (16 to 17 atoms): 172 to 226 s each on 8 vCPUs (AMD EPYC).", "single points in four functionals, with PBE0's charges and bond orders, in the DFT code, 2 runs (16 to 17 atoms): 135 to 143 s each on 8 vCPUs (AMD EPYC).", "PBE0-D3(BJ) relaxations and vibrations, in the DFT code (1 atoms): 5 s on 4 vCPUs (Intel Xeon).", "single points in four functionals, with PBE0's charges and bond orders, in the DFT code (1 atoms): 7 s on 4 vCPUs (Intel Xeon).", "CCSD(T) in a triple-zeta basis, and MP2 in a quadruple-zeta one, in the DFT code (17 atoms): 694 s on 16 vCPUs (AMD EPYC).", "CCSD(T) in a triple-zeta basis, and MP2 in a quadruple-zeta one, in the DFT code, in which at least one calculation stopped for want of memory (16 atoms): 163 s on 16 vCPUs (AMD EPYC).", "CCSD(T) in a triple-zeta basis, and MP2 in a quadruple-zeta one, in the DFT code (16 atoms): 1,063 s on 32 vCPUs (AMD EPYC).", "CCSD(T) in a triple-zeta basis, and MP2 in a quadruple-zeta one, in the DFT code (1 atoms): 4 s on 4 vCPUs (AMD EPYC).", "PBE0-D3(BJ) single points of the two unrelaxed fragments, in the DFT code (16 atoms): 20 s on 4 vCPUs (AMD EPYC)."]}